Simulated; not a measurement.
{"formula": "La3Ag3Au2", "space_group": "P-62m", "property": "Bader charges", "method": {"name": "r²SCAN, with Bader's analysis of the density", "program": "our DFT code", "known_error": "In our tests on over 100 crystals, our DFT code's and VASP's mean charges of an element differed by 0.01 e in the median, and by about 0.3 e at most, in perchlorates, where our DFT code's match a calculation with all the electrons."}, "notes": ["A Bader charge is not an oxidation state: in a salt it's usually smaller, and in an alloy it also counts how the atoms share the space.", "Our own script averages the atoms' charges, and gives any maximum of the density on a bond between two like atoms of a non-metal or metalloid to those atoms.", "Electrons between the atoms, as in an electride, count as an atom's unless the density has a maximum there.", "The values leave out spin–orbit coupling."], "values": {"mean_charges_e": {"La": 1.51, "Ag": -0.63, "Au": -1.32}, "mean_basin_volumes_Å3": {"La": 23.0, "Ag": 26.4, "Au": 28.0}}, "structure": {"cell": {"a": 7.607, "c": 4.075}, "sites": [["La", "3f", 0.3828, 0, 0], ["Ag", "3g", 0.7714, 0, 0.5], ["Au", "2d", "1/3", "2/3", 0.5]], "relaxed_in": "r²SCAN", "starting_structure": "a calculated one from the Alexandria database"}, "ground_state": {"method": "r²SCAN", "program": "our DFT code", "energy_above_hull_meV_per_atom": 49, "magnetic_order": "none"}, "run_times": {"this_property": ["Our DFT code, r²SCAN single point with Bader charges (8 atoms, 588 k-points): 40 s on 4 vCPUs (AMD EPYC)."]}}